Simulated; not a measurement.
{"formula": "LuV6Sn6", "space_group": "P6/mmm", "property": "electric field gradients and quadrupole couplings", "method": {"name": "r²SCAN", "program": "dft", "known_error": "In our tests on 74 crystals, 83 quadrupole couplings of various elements lay typically 10% from the measured ones, and within 25% four times in five, though small ones can be far off."}, "notes": ["The gradients are for atoms at rest. Vzz is the tensor's principal value of largest size. A coupling is the size of eQVzz/h, for the isotope's tabulated quadrupole moment Q (Stone, IAEA, INDC(NDS)-0833, 2021). A site's number counts its element's sites in the structure's order.", "Spin–orbit coupling is left out, which can move the gradients at and beside Lu and Sn. In our tests it moved some heavy elements' by next to nothing, and Bi's in Bi₂Se₃ by over half."], "caution": "Some of these results are doubtful; see the notes after them.", "structure": {"cell": {"a": 5.455, "c": 9.202}, "sites": [["Lu", "1a", 0, 0, 0], ["V", "6i", 0.5, 0, 0.248], ["Sn", "2c", "1/3", "2/3", 0], ["Sn", "2d", "1/3", "2/3", 0.5], ["Sn", "2e", 0, 0, 0.3267]], "relaxed_in": "r²SCAN", "starting_structure": "a calculated one from the Open Quantum Materials Database"}, "values": {"sites": {"Lu": {"Vzz_1e21_V_per_m2": -4.69, "asymmetry": 0.0, "isotope": "175Lu", "quadrupole_coupling_size_MHz": 396, "highest_NQR_line_MHz": 84.9}, "V": {"Vzz_1e21_V_per_m2": -6.14, "asymmetry": 0.93, "Vzz_axis": "at right angles to c", "isotope": "51V", "quadrupole_coupling_size_MHz": 7.72, "highest_NQR_line_MHz": 1.5}, "Sn1": {"Vzz_1e21_V_per_m2": -19.6, "asymmetry": 0.0}, "Sn2": {"Vzz_1e21_V_per_m2": -25.7, "asymmetry": 0.0}, "Sn3": {"Vzz_1e21_V_per_m2": 14.0, "asymmetry": 0.0}}}, "ground_state": {"method": "r²SCAN", "program": "dft", "energy_above_hull_meV_per_atom": 0, "magnetic_order": "none"}, "notes_on_the_results": {"notes": ["By Löwdin's projections, V's d orbitals hold 4.01 electrons, and dxy + dx²−y² − (dxz + dyz)/2 − dz² is −0.18, with z along the axis of Vzz. These counts move charge from anions to cations, so they compare only between sites with like neighbours, and to about 0.03 electron. A positive imbalance makes Vzz more positive, but uneven p orbitals, which aren't counted, often outweigh it.", "At Lu, Sn1, Sn2 and Sn3, a coarser mesh of k-points may change the gradient by up to a quarter, or by 0.04 × 10²¹ V/m² where it is small.", "Where the asymmetry is near 1, Vzz's sign and axis say little."]}, "run_times": {"this_property": ["r²SCAN single point with electric field gradients (13 atoms, 1,008 k-points): 11 s on 16 vCPUs (AMD EPYC).", "r²SCAN single point with electric field gradients (13 atoms, 486 k-points): 33 s on 4 vCPUs (AMD EPYC).", "r²SCAN single point (13 atoms, 486 k-points): 51 s on 4 vCPUs (AMD EPYC).", "Together these used 8.5 vCPU-minutes."]}}